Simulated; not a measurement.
{"formula": "Ni4Ga3", "space_group": "R-3", "property": "relaxed structure and formation energy", "method": {"name": "r²SCAN", "program": "dft", "known_error": "On alloys and other crystals with few anions or none in our tests, it missed measured formation enthalpies by 0.05 eV per atom and volumes by 1.5% on average. Its competing phases and elements may have used any of our builds. Put on one zero, their energies agreed within 0.13 meV per atom in nine of ten, but about one magnetic run in fifty ended in another state."}, "notes": ["A learned potential took the relaxation's first steps, and DFT finished it. No distortion of lower symmetry was looked for, except any that an order of spins or orbitals brings, so the crystal may be unstable against one.", "The hull is built from a list of measured and predicted phases of these elements, in the same method. Most of those were relaxed by a learned potential and then loosely by DFT, which in a few left the potential's cell as it was.", "In our tests the cohesive energies of 22 transition metals missed by 0.4 eV per atom on average, and a compound carries its elements' errors in proportion.", "The states at the Fermi level are averaged over about 0.1 eV.", "A label such as Ni1 counts that element's sites, in the structure's order.", "The formation energy is relative to ferromagnetic fcc Ni and α-Ga.", "Our list of phases has no other structure of this formula, so none was compared."], "structure": {"cell": {"a": 10.701, "c": 4.956}, "sites": [["Ni", "3a", 0, 0, 0], ["Ni", "3b", 0, 0, 0.5], ["Ni", "18f", 0.0485, 0.2465, 0.1777], ["Ga", "18f", 0.0456, 0.2288, 0.6866]], "relaxed_in": "r²SCAN", "before_relaxation": {"source": "a calculated one from the Alexandria database", "space_group": "R-3", "cell": {"a": 10.854, "c": 5.021}, "sites": [["Ni", "3a", 0, 0, 0], ["Ni", "3b", 0, 0, 0.5], ["Ni", "18f", 0.0486, 0.2483, 0.1817], ["Ga", "18f", 0.0453, 0.2274, 0.6909]]}}, "values": {"formation_energy_eV_per_atom": -0.339, "energy_above_hull_meV_per_atom": 42, "cohesive_energy_eV_per_atom": 4.21, "band_gap_eV": 0.0, "states_at_fermi_level_per_eV_per_atom": 0.52, "unenhanced_sommerfeld_coefficient_mJ_per_K2_per_mol_of_atoms": 1.23, "density_g_per_cm3": 9.0, "volume_Å3_per_atom": 11.7, "magnetic_order": "none", "dimensions_of_bonding": 3, "is_polar": false, "nearest_neighbours_Å": {"Ni–Ga": 2.43, "Ni–Ni": 2.48}, "neighbours": {"Ni1": "8 Ni (2 at 2.48 and 6 at 2.58 Å) and 6 Ga at 2.73 Å", "Ni2": "6 Ga at 2.43 Å and 2 Ni at 2.48 Å", "Ni3": "7 Ga at 2.43 to 2.54 Å and 4 Ni (1 at 2.58, 1 at 2.74 and 2 at 2.75 Å)", "Ga": "9 Ni at 2.43 to 2.73 Å and 5 Ga (1 at 2.84, 2 at 2.91 and 2 at 2.97 Å)"}, "lowest_mixture_of_other_formulas": [{"formula": "Ni13Ga9", "space_group": "C2/m", "share_of_atoms": 0.786, "formation_energy_eV_per_atom": -0.376, "structure_is_from": "the Materials Project"}, {"formula": "NiGa", "space_group": "P6/mmm", "share_of_atoms": 0.214, "formation_energy_eV_per_atom": -0.402, "structure_is_by_analogy": true}], "energy_above_that_mixture_meV_per_atom": 42}, "notes_on_the_results": {"notes": ["The NiGa in the mixture lies 41 meV per atom below a measured form, which is in space group Pm-3m (COD 1523760).", "The relaxed crystal is itself among the listed phases, one from Alexandria.", "No lower state came from starting with parallel or opposed spins."]}, "run_times": {"relaxation_and_ground_state": ["The learned potential PET-OMat, first guess at the structure, which DFT may not use (14 atoms): 9 s on 4 vCPUs (AMD EPYC).", "r²SCAN single point, 5 runs (14 atoms): from 12 s (80 k-points, spin-polarised) to 38 s (250 k-points, spin-polarised, light settings) on 4 vCPUs, summing to 2.0 min.", "r²SCAN single point, 5 runs (spin-polarised, light settings): from 6 s (14 atoms, 250 k-points) to 74 s (28 atoms, 128 k-points) on 16 vCPUs, summing to 2.9 min.", "r²SCAN single point, 2 runs (28 atoms, 128 k-points, spin-polarised, light settings): 4 to 5 s each on one H100 GPU.", "r²SCAN relaxation (14 atoms, 256 k-points, 5 steps): 26 s on 4 vCPUs (Intel Xeon 6975P-C).", "r²SCAN single point with band energies (14 atoms, 320 k-points, bands at 240 k-points): 38 s on 4 vCPUs (AMD EPYC 9R45).", "Together these used 60 vCPU-minutes and 9 s of an H100."]}}